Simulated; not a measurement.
{"formula": "Zn4V2O9", "space_group": "P2_1", "property": "band gap", "method": {"name": "HSE06, without phonons or spin–orbit coupling, but for the values that name the coupling", "program": "dft", "known_error": "In our tests on 25 oxides of early transition metals to which it gave 2 to 4 eV, HSE06 missed the measured gap, mostly an edge of absorption, by 0.4 eV on average, and was usually too wide."}, "notes": ["HSE06's band edges were sought on its k-mesh, at points where the ground state's bands lie at or near their edges, and where its own levels pointed to a narrower gap. So a place that symmetry doesn't fix is usually taken from those bands, and is only rough.", "Coordinates of k are in the reciprocal axes of the conventional cell."], "values": {"band_gap_eV": 3.99, "gap_type": "indirect, but nearly direct", "valence_top_at": "zone-boundary point k = (0.5, 0, 0)", "conduction_bottom_at": "near k = (0.2, 0, −0.3)", "least_direct_gap_eV": 4.01, "least_direct_gap_at": "Γ", "band_gap_with_spin_orbit_eV": 3.99}, "structure": {"cell": {"a": 9.668, "b": 8.135, "c": 10.326, "beta": 117.27}, "sites": [["Zn", "2a", 0.0635, 0, 0.2366], ["Zn", "2a", 0.0664, 0.3882, 0.2273], ["Zn", "2a", 0.1936, 0.7517, 0.0823], ["Zn", "2a", 0.2518, 0.0068, 0.7402], ["Zn", "2a", 0.2607, 0.3816, 0.7376], ["Zn", "2a", 0.285, 0.7031, 0.3885], ["Zn", "2a", 0.3976, 0.4536, 0.2069], ["Zn", "2a", 0.4403, 0.0301, 0.2824], ["V", "2a", 0.0425, 0.7037, 0.5565], ["V", "2a", 0.144, 0.1748, 0.0035], ["V", "2a", 0.3598, 0.1894, 0.5202], ["V", "2a", 0.4678, 0.6776, 0.9696], ["O", "2a", 0.0115, 0.1824, 0.0794], ["O", "2a", 0.0581, 0.878, 0.6616], ["O", "2a", 0.0796, 0.5307, 0.6683], ["O", "2a", 0.0716, 0.3144, 0.8707], ["O", "2a", 0.131, 0.1964, 0.6013], ["O", "2a", 0.1377, 0.9768, 0.9455], ["O", "2a", 0.1848, 0.718, 0.5096], ["O", "2a", 0.1863, 0.1892, 0.3658], ["O", "2a", 0.2214, 0.5411, 0.2342], ["O", "2a", 0.2591, 0.8911, 0.2555], ["O", "2a", 0.3205, 0.2277, 0.1486], ["O", "2a", 0.3456, 0.195, 0.8852], ["O", "2a", 0.3461, 0.6294, 0.0454], ["O", "2a", 0.3825, 0.3713, 0.6076], ["O", "2a", 0.3972, 0.0253, 0.6404], ["O", "2a", 0.4154, 0.8555, 0.878], ["O", "2a", 0.4482, 0.5263, 0.8454], ["O", "2a", 0.4987, 0.1765, 0.4597]], "relaxed_in": "r²SCAN", "starting_structure": "a measured one from the Crystallography Open Database"}, "ground_state": {"method": "r²SCAN", "program": "dft", "energy_above_hull_meV_per_atom": 8, "band_gap_eV": 2.72, "magnetic_order": "none"}, "notes_on_the_results": {"notes": ["Spin–orbit coupling doesn't change the gap in r²SCAN on this structure, and so is taken not to change HSE06's."]}, "run_times": {"this_property": ["HSE06 single point with band energies (60 atoms, 20 k-points, bands at 2 k-points): 2.2 min on 32 vCPUs (Intel Xeon).", "r²SCAN+SOC single point with band energies (60 atoms, 16 k-points, with a search for the band edges over many further k-points): 7.6 min on 16 vCPUs (AMD EPYC).", "Together these used 3.2 vCPU-hours.", "Of these, the runs added for a study of the band edges with spin–orbit coupling (methods run: r²SCAN+SOC) used 2.0 vCPU-hours.", "A calculation may also rest on runs that weren't added for it."]}}